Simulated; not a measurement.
{"formula": "Mg4GeSi", "space_group": "P4/mmm", "property": "phonon spectrum", "method": {"name": "harmonic phonons by finite displacements in r²SCAN", "program": "The DFT code for the forces and phonopy 4.13 for the interpolation, with our own scripts for the force constants and sums", "known_error": "In our tests of r²SCAN on insulators without moments, the highest optical frequency at Γ, without any longitudinal shift, was typically 1.3% from the measured one (91 crystals) and the entropy at 298 K 1.2% (62), with nine in ten within about 6 and 4%, but one soft polar mode was 30% too low."}, "notes": ["The force constants are from frozen waves at 8 distinct wavevectors, on a superlattice that is at least 12 Å across.", "The LO–TO splitting is from Born charges and ε∞ found by perturbation theory with r²SCAN.", "The sums over the modes are given whether or not the crystal survives to each temperature, and leave out anharmonicity and thermal expansion.", "An instability between the calculated wavevectors could be missed, as could a weak one to a uniform strain.", "The Debye temperature is that of a Debye spectrum with the same mean frequency, and can lie far from the usual one, which rests on the sound waves.", "The dispersion's lines are in the reciprocal axes of the conventional cell, and run from Γ up to the wave that doubles the primitive cell. A point with * is interpolated, which is least sure for the lowest branches, and can make a real mode imaginary. At ζ = 0 the longitudinal modes have their shift for that direction."], "caution": "The crystal's structure or ground state is in some doubt; see the notes after the results.", "values": {"has_imaginary_modes": false, "highest_frequency_cm-1": 353, "optical_frequencies_at_gamma_cm-1": [153, 153, 156, 161, 161, 199, 248, 248, 263, 263, 263, 284, 295, 295, 344], "frequencies_at_zone_boundary_cm-1": {"Z": [85, 85, 103, 103, 138, 192, 199, 199, 216, 217, 233, 233, 263, 263, 293, 293, 302, 353], "R": [94, 100, 110, 126, 190, 204, 226, 227, 227, 228, 229, 233, 240, 287, 289, 290, 291, 293], "X": [109, 113, 131, 149, 157, 186, 203, 208, 208, 228, 230, 237, 238, 248, 290, 291, 298, 335], "M": [128, 141, 141, 155, 156, 160, 161, 161, 161, 186, 233, 233, 270, 298, 298, 302, 344, 344], "A": [146, 146, 148, 151, 152, 165, 165, 186, 186, 219, 230, 230, 281, 295, 295, 295, 296, 306]}, "dispersion_cm-1": {"(ζ, 0, 0)": {"ζ = 0": [0, 0, 0, 153, 154, 156, 161, 161, 199, 248, 263, 263, 263, 270, 283, 295, 331, 344], "ζ = 1/8*": [37, 41, 60, 153, 155, 163, 164, 164, 202, 248, 258, 259, 260, 268, 285, 295, 329, 335], "ζ = 1/4*": [71, 76, 111, 147, 157, 169, 175, 185, 206, 246, 246, 249, 253, 264, 288, 293, 313, 332], "ζ = 3/8*": [98, 99, 139, 145, 153, 179, 190, 206, 207, 228, 235, 243, 248, 255, 290, 291, 300, 333], "ζ = 1/2": [109, 113, 131, 149, 157, 186, 203, 208, 208, 228, 230, 237, 238, 248, 290, 291, 298, 335]}, "(ζ, ζ, 0)": {"ζ = 0": [0, 0, 0, 153, 154, 156, 161, 161, 199, 248, 263, 263, 263, 270, 283, 295, 331, 344], "ζ = 1/8*": [51, 51, 87, 153, 159, 163, 165, 170, 205, 238, 251, 257, 262, 272, 287, 293, 324, 334], "ζ = 1/4": [92, 92, 142, 152, 165, 166, 166, 207, 213, 213, 216, 252, 252, 284, 293, 293, 295, 337], "ζ = 3/8*": [119, 122, 148, 153, 159, 163, 164, 176, 182, 200, 229, 239, 263, 289, 296, 299, 325, 341], "ζ = 1/2": [128, 141, 141, 155, 156, 160, 161, 161, 161, 186, 233, 233, 270, 298, 298, 302, 344, 344]}, "(0, 0, ζ)": {"ζ = 0": [0, 0, 0, 153, 153, 156, 161, 161, 209, 248, 248, 263, 263, 263, 295, 295, 333, 344], "ζ = 1/8*": [26, 26, 45, 142, 142, 161, 171, 171, 208, 246, 246, 260, 263, 263, 295, 295, 327, 346], "ζ = 1/4*": [51, 51, 88, 128, 128, 176, 184, 184, 205, 242, 242, 250, 263, 263, 294, 294, 316, 350], "ζ = 3/8*": [72, 72, 113, 113, 123, 195, 195, 195, 198, 235, 236, 236, 263, 263, 293, 293, 306, 352], "ζ = 1/2": [85, 85, 103, 103, 138, 192, 199, 199, 216, 217, 233, 233, 263, 263, 293, 293, 302, 353]}}, "density_of_states": {"bin_width_cm-1": 20, "percent_of_modes": [0, 0, 0, 1, 3, 6, 7, 6, 9, 10, 10, 10, 9, 6, 11, 6, 5, 0]}, "mean_frequency_cm-1": 213, "mean_frequency_by_element_cm-1": {"Mg": 219, "Ge": 152, "Si": 254}, "debye_temperature_of_the_mean_frequency_K": 409, "widest_gap_cm-1": 0, "zero_point_energy_meV_per_atom": 39.7, "vibrational_free_energy_meV_per_atom": {"50 K": 40, "100 K": 38, "200 K": 24, "298 K": 1, "600 K": -112, "1000 K": -320}, "vibrational_entropy_J_per_K_mol_atoms": {"50 K": 1.3, "100 K": 6.7, "200 K": 18.3, "298 K": 26.9, "600 K": 43.5, "1000 K": 56.1}, "isochoric_heat_capacity_J_per_K_mol_atoms": {"50 K": 3.7, "100 K": 12.4, "200 K": 20.3, "298 K": 22.7, "600 K": 24.4, "1000 K": 24.7}, "isochoric_specific_heat_at_298_K_J_per_g_K": 0.688, "mean_on_site_force_constant_N_per_m": {"Mg": 74, "Ge": 112, "Si": 114}, "rms_displacement_along_one_axis_at_298_K_Å": {"Mg": 0.098, "Ge": 0.082, "Si": 0.083}, "rms_displacement_along_one_axis_at_0_K_Å": {"Mg": 0.06, "Ge": 0.042, "Si": 0.052}, "rms_displacement_by_axis_at_298_K_Å": {"Mg": {"c": 0.098, "perpendicular to c": 0.098}, "Ge": {"c": 0.082, "perpendicular to c": 0.082}, "Si": {"c": 0.083, "perpendicular to c": 0.083}}}, "structure": {"cell": {"a": 4.491, "c": 6.352}, "sites": [["Mg", "4i", 0, 0.5, 0.2507], ["Ge", "1a", 0, 0, 0], ["Si", "1d", 0.5, 0.5, 0.5]], "relaxed_in": "r²SCAN", "starting_structure": "a calculated one from the Open Quantum Materials Database"}, "ground_state": {"method": "r²SCAN", "program": "dft", "energy_above_hull_meV_per_atom": 0, "magnetic_order": "none"}, "notes_on_the_results": {"notes": ["The optical frequencies at Γ are without the shift of the longitudinal modes, which takes none above the highest.", "The zone's boundary is listed only where a wave doubles the cell. The softest mode there has 59% of its kinetic energy on Ge and 41% on Mg, and moves the atoms mostly perpendicular to c. Ge moves furthest.", "The spectrum has no gap wider than 6 cm⁻¹.", "The remaining notes are on the crystal's structure and ground state.", "In r²SCAN, a gap as narrow as this crystal's is often half the real one, or less."]}, "run_times": {"this_property": ["r²SCAN single point (6 atoms, 512 k-points): 12 s on 4 vCPUs (AMD EPYC).", "r²SCAN single point, 25 runs: from 7 s (6 atoms, 512 k-points) to 51 s (24 atoms, 128 k-points) on 16 vCPUs (AMD EPYC), summing to 9.0 min.", "r²SCAN DFPT permittivity and Born charges with their ground state (6 atoms, 294 k-points, further k-points of its own for the field's response): 34 s on 16 vCPUs (AMD EPYC).", "phonopy, phonon spectrum and thermal properties from given force constants (6 atoms): 2 s on 4 vCPUs (Intel Xeon).", "phonopy, phonon density of states from given force constants (6 atoms): 1 s on 4 vCPUs (Intel Xeon).", "phonopy, phonon dispersion from given force constants (6 atoms): 1 s on 4 vCPUs (Intel Xeon).", "Together these used 2.6 vCPU-hours."]}}